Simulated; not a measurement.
{"property": "capture of carriers at a defect's level", "host": "monoclinic HfO₂", "formula": "HfO2", "space_group": "P2_1/c", "defect": "a vacancy of O", "symbol": "v_O", "level": "(-1/-2)", "lies_on": "site 1 of O's 2 kinds (4 Hf at a mean 2.20 Å in the crystal)", "series": ["Capture at the levels of v_O in monoclinic HfO₂", "Capture at the (-1/-2) level of v_O in monoclinic HfO₂, alone and with a neighbouring defect", "Capture at the (-1/-2) level of defects on a site of O in monoclinic HfO₂", "Capture at the (-1/-2) level of a vacancy on an anion's site, in several hosts"], "method": "Every value is calculated by DFT, and not measured, in our plane-wave PAW DFT code. Each is under its method's name: the screened hybrid HSE06; DD-r²SCAN, which is r²SCAN with a share of 1/ε∞ = 0.22 of unscreened exact exchange; the middle-range hybrid HISS; or plain r²SCAN, whose gap is too narrow. The cell has 144 sites, on r²SCAN's lattice, with one mean-value k-point and smooth cutoffs centred on 510 eV (HSE06 and HISS) and 540 eV (DD-r²SCAN and r²SCAN). Each charge's start came from a search of many sites, shapes and spins in r²SCAN and HSE06, on an earlier build. HSE06 relaxed those starts. To find two states that a downhill path joins, one charge's structure is then given the other charge and relaxed. Each method relaxed both states at those spins, and followed each along the line through the minima, with closed shells kept unpolarised. Lower electronic states were searched for at both minima's structures, and not at the other points. The points take a looser SCF tolerance than the default, which moved a test's energy by under 0.2 meV. Where the carrier leaves its orbital on the defect, the difference of the two curves is extended as a straight line. Levels have Kumagai and Oba's correction (Phys. Rev. B 89, 195205), and count from that method's own band edges. The ions beyond the cell are added, as a second vibration that a point charge displaces, to the relaxation energies, Huang–Rhys factors, light, barriers and cross-sections. Cross-sections follow Alkauskas, Yan and Van de Walle (Phys. Rev. B 90, 075202), on each method's anharmonic curves. All take HSE06's electron–phonon coupling with the bands within 26 meV of the edge, uncorrected for the cell's charge, and a point charge's Sommerfeld factor at HSE06's harmonic mean mass. That analysis is by our own code. There is no spin–orbit coupling, dispersion term, vibrational entropy or narrowing of the gap by vibrations.", "lab_check": {"result": "This kind missed most of the marks that were set before it was compared with measurements. Only its levels passed. The figures are HSE06's, mostly for Si, Ge and GaN, and no gate oxide or silicon nitride was checked.", "levels": "Passed in HSE06 and DD-r²SCAN, and missed in the other two. 55 of 57 were found, and missed by 0.13 eV on average (10% of the gap), and by up to 0.67. DD-r²SCAN's missed by 0.13, HISS's by 0.18 and r²SCAN's by 0.28. Differences within a host missed by 0.14 eV, which is 90% of their mean size, though those over 0.2 eV had the right sign in 93% of pairs. The only three in oxides (Ga₂O₃ and ZnO) were all about 0.4 eV too shallow (34 to 71% of their depth). HSE06's gaps of GaN and AlN are 8% too narrow, and the other hybrids' 5 to 16% too wide. Oxides' gaps may be further off.", "relaxation_energies": "Missed. 20 were too large by 0.17 eV on average (53% of the measured mean), as an offset and not a factor, and the other hybrids' were larger still. In GaN about 0.07 eV of that comes from how the measured ones are defined. Changes within a host were good to 28%, and those over 0.1 eV had the right sign in 96% of pairs. Ten phonon energies were 37% too low, largely as they leave out the ions beyond the cell.", "light": "Missed. All 16 energies were too low, by 0.45 eV on average (17%; DD-r²SCAN's missed by 12% and HISS's by 11%) and by up to 1.3 in ZnO, though changes over 0.2 eV within a host all had the right sign. Ten widths in GaN were within 11% on average, but their order was unreliable.", "cross_sections": "Missed badly. 30 of 44 got a value. The 16 that release under three times their relaxation energy were off by a median factor of 10, and by up to 10⁵. The other 14 were off by a median factor of about 6,000, and by up to 10¹⁰ or more, nearly all too low, as were all 7 at attractive centres.", "barriers": "Missed. The cross-sections' own had a value for only 11, which missed by 0.02 eV on average, or as much as their size. Of the 16 classical barriers on the curves, 8 were under 0.1 eV, and the rest were 0.12 to 2.3 eV. So a high barrier or a small cross-section here doesn't show that the real capture is slow."}, "known_error": "A random sample, of 69 levels of 25 defects, was repeated in HSE06 in a cell about twice as large, at one k-point. In gaps over 2 eV the levels moved by 0.3% of the gap on average, the relaxation energies by 1.5% of their mean and the barriers by 5% of theirs. In narrower gaps those were 1.3%, 7% and 27%, the last mostly in a few cases. Cross-sections typically moved under twofold, but at worst by over 10⁵ (in Ge). By the later, fuller set of those repeats, about one in nine distances between the minima, and one in seven Huang–Rhys factors, moved by 10% or more. Searching 26 crossings in all coordinates changed their barriers by about 20% of their mean, and lowered 5 by over 0.1 eV. In a small cell, VASP's HSE06 repeated 172 sums of the two relaxation energies to 0.3% of their mean in the wider gaps, and to 0.5% in the narrower. In one more it ended in another electronic state, and was 55% higher. A barrier that rests on an extended curve is rough. Searching 61 defects again, with three times the random moves, found a lower state at 7 of their 183 stable charges (4%).", "definitions": "Q is the mass-weighted distance along the straight line from the higher charge's minimum (x = 0) to the lower's (x = 1). A charge's relaxation energy is its energy at the other's structure above its own minimum. Its phonon energy is from the cell's curvature along Q about that minimum, and its Huang–Rhys factor counts the phonons in its relaxation. A barrier on the curves is the least classical energy at which the two states meet, with the carrier at its band's edge. Tunnelling or a crossing off the line can make a real activation energy far lower, and a repulsive centre's field adds to it. Marcus's is (released − λ)²/4λ, for the mean relaxation energy λ, where the two are within twofold. A capture is inverted if it releases more than the final charge's relaxation energy. Light's energies are vertical ones, between the level and that band's edge. They're given where they lie in the gap and both charges keep the carrier on the defect, and don't show that it glows. A width is at half height, for a Gaussian. It takes one vibration along the line for all those in the cell, and so is narrower than they would give wherever soft and stiff ones both take part. A cross-section is for direct capture by many phonons alone, into one final structure, and is the coefficient over √(3kT/m), with the density-of-states mass. It leaves out capture through excited or hydrogen-like states, other vibrations, Auger capture and light, so a real one can be far larger. The carrier is taken to be in its band, though many oxides trap holes by themselves. A host's atom between the sites, with an empty site beside it, has sometimes just swung aside by about 1 Å, with its bonds whole. A small v is a vacancy.", "notes_with_values_in_HSE06_unless_they_name_another_method": ["In this host HSE06 traps a hole with no defect, about 0.11 eV from its band's edge. So a defect binds one only by as much as its level is deeper than that.", "Some of these results are doubtful; see the notes after them."], "band_gap_eV": {"HSE06": 5.72, "DD-r²SCAN": 6.58, "HISS": 6.58, "r²SCAN": 4.59}, "level_above_valence_band_eV": {"HSE06": 5.66, "DD-r²SCAN": 6.16, "HISS": 6.43, "r²SCAN": 4.76}, "distance_between_the_minima_u½Å": {"HSE06": 2.23, "DD-r²SCAN": 2.33, "HISS": 2.34, "r²SCAN": 1.97}, "longest_move_of_an_atom_Å": {"HSE06": 0.16, "DD-r²SCAN": 0.17, "HISS": 0.17, "r²SCAN": 0.14}, "part_of_each_relaxation_energy_from_ions_beyond_the_cell_eV": 0.28, "states": [{"charge": -1, "net_spin_μB": 1, "structure_in_HSE06": "A 4-fold site of O is empty.", "relaxation_energy_eV": {"HSE06": 0.71, "DD-r²SCAN": 0.78, "HISS": 0.8, "r²SCAN": 0.59}, "phonon_energy_meV": {"HSE06": 27, "DD-r²SCAN": 28, "HISS": 29, "r²SCAN": 26}, "Huang_Rhys_factor": {"HSE06": 19.0, "DD-r²SCAN": 21.0, "HISS": 21.0, "r²SCAN": 15.0}}, {"charge": -2, "net_spin_μB": 2, "structure_in_HSE06": "A 4-fold site of O is empty.", "relaxation_is_a_rough_one_from_an_extended_curve_in": "HSE06, DD-r²SCAN, HISS and r²SCAN", "relaxation_energy_eV": {"HSE06": 0.64, "DD-r²SCAN": 0.68, "HISS": 0.69, "r²SCAN": 0.55}, "phonon_energy_meV": {"HSE06": 26, "DD-r²SCAN": 28, "HISS": 28, "r²SCAN": 23}, "Huang_Rhys_factor": {"HSE06": 17.0, "DD-r²SCAN": 18.0, "HISS": 18.0, "r²SCAN": 15.0}}], "electron_capture": {"reaction": "v_O(-1) + e⁻ → v_O(-2)", "centre": "repulsive", "energy_released_eV": {"HSE06": 0.06, "DD-r²SCAN": 0.42, "HISS": 0.15, "r²SCAN": -0.17}, "barrier_rests_on_an_extended_curve_in": "HSE06, DD-r²SCAN and r²SCAN", "barrier_on_the_curves_eV": {"DD-r²SCAN": 0.03}, "Marcus's_barrier_eV": {"HSE06": 0.14, "DD-r²SCAN": 0.03, "HISS": 0.12, "r²SCAN": 0.24}, "absorbed_light_that_frees_the_carrier_eV": {"HSE06": 0.77, "DD-r²SCAN": 1.2, "HISS": 0.95, "r²SCAN": 0.42}, "direct_multiphonon_cross_section_at_300_K_cm²": {"HSE06": 4.8e-18, "DD-r²SCAN": 4.8e-16, "HISS": 1.2e-17, "r²SCAN": 3.3e-20}, "its_range_among_the_hybrids_in_decades": 2.0, "in_HSE06": {"coupling_eV_per_u½Å": 0.094, "coupling_taken_at": "v_O(-2)", "Sommerfeld_factor_at_300_K": 0.009, "coefficient_at_300_K_cm³_per_s": 4.5e-11, "cross_section_cm²": {"150 K": 1e-19, "450 K": 2.8e-17}, "its_activation_energy_near_300_K_eV": 0.13}}, "hole_capture": {"reaction": "v_O(-2) + h⁺ → v_O(-1)", "centre": "attractive", "energy_released_eV": {"HSE06": 5.66, "DD-r²SCAN": 6.16, "HISS": 6.43, "r²SCAN": 4.76}, "barrier_rests_on_an_extended_curve_in": "HSE06, DD-r²SCAN, HISS and r²SCAN", "barrier_on_the_curves_eV": {"HSE06": "over 2.5", "DD-r²SCAN": "over 2.5", "HISS": "over 2.5", "r²SCAN": "over 2.5"}, "Marcus's_barrier_eV": {"HSE06": "over 2.5", "DD-r²SCAN": "over 2.5", "HISS": "over 2.5", "r²SCAN": "over 2.5"}, "emitted_light_eV": {"HSE06": 4.95, "DD-r²SCAN": 5.38, "HISS": 5.63, "r²SCAN": 4.16}, "its_width_at_0_K_eV": {"HSE06": 0.44, "DD-r²SCAN": 0.45, "HISS": 0.45, "r²SCAN": 0.42}, "doubts_on_the_cross_section": "In HSE06 the capture releases over three times its relaxation energy, where one vibration gives far too little, and other routes usually take over. An attractive centre often captures much faster through its hydrogen-like states.", "direct_multiphonon_cross_section_at_300_K_cm²": {"HSE06": "under 1e-24", "DD-r²SCAN": "under 1e-24", "HISS": "under 1e-24", "r²SCAN": "under 1e-24"}, "in_HSE06": {"coupling_eV_per_u½Å": 0.008, "coupling_taken_at": "v_O(-2)", "Sommerfeld_factor_at_300_K": 30.0}}, "agreement_between_methods": {"the_level_lies": {"in the gap's upper half": "HSE06, DD-r²SCAN and HISS", "outside the gap": "r²SCAN"}, "the_lower_barrier_on_the_curves_is": {"the electron's": "HSE06, DD-r²SCAN, HISS and r²SCAN"}, "the_electron's_capture_is": {"not inverted": "HSE06, DD-r²SCAN, HISS and r²SCAN"}, "the_hole's_capture_is": {"inverted": "HSE06, DD-r²SCAN, HISS and r²SCAN"}, "range_of_λ_among_the_hybrids_as_percent_of_its_mean": 10}, "atoms_in_HSE06": {"orbital_that_takes_the_carrier": "By Löwdin's projections at x = 0.5 and one k-point, which can make like atoms differ, it has 15% on Hf3 (mostly d), 14% on Hf1 (mostly d), 14% on Hf4 (mostly d), 10% on Hf2 (mostly d) and 5% on Hf5 (mostly d), and 11% on the half of the atoms that is furthest from the defect.", "bonds_and_near_distances_that_change_most_Å_from_-1_to_-2": ["Hf3–Hf1 3.406 → 3.282", "Hf6–O3 2.238 → 2.116", "Hf3–Hf4 3.418 → 3.314", "Hf1–Hf4 3.938 → 3.846", "Hf1–O7 2.203 → 2.266", "Hf3–O6 2.072 → 2.135", "O5–Hf4 2.153 → 2.200", "Hf4–O8 2.065 → 2.110", "Hf1–O3 2.212 → 2.256"], "shortest_distances_between_a_vacancy's_neighbours_Å": ["Hf–Hf 3.25 → 3.24 (3.44 in the perfect crystal)", "Hf–Hf 3.27 → 3.23 (3.41 in the perfect crystal)", "Hf–Hf 3.41 → 3.28 (3.56 in the perfect crystal)", "Hf–Hf 3.38 → 3.33 (3.46 in the perfect crystal)", "Hf–Hf 3.42 → 3.31 (3.44 in the perfect crystal)", "Hf–Hf 3.94 → 3.85 (4.02 in the perfect crystal)"], "columns": "atom | place at x = 0, in Å from the defect's middle | move to x = 1, in Å | moments at x = 0 and 1, in μB | Bader charges likewise", "nearest_atoms": ["Hf1 | -0.58 -1.42 -1.35 | 0.02 0.01 0.06 | 0.22 0.40 | 2.36 2.18", "Hf2 | 1.51 1.03 -0.93 | -0.01 0.02 0.02 | 0.27 0.33 | 1.90 1.93", "Hf3 | 1.13 -1.04 1.56 | -0.07 0.01 -0.04 | 0.13 0.34 | 2.47 2.27", "Hf4 | -1.07 1.54 1.20 | 0.03 -0.04 -0.02 | 0.08 0.19 | 2.52 2.42", "O1 | 2.29 0.50 0.95 | 0.04 -0.03 -0.02 | 0.01 0.03 | -1.38 -1.38", "O2 | -0.42 0.06 2.56 | -0.04 0.01 0.06 | 0.00 0.03 | -1.43 -1.44", "O3 | 0.46 -2.55 0.24 | 0.12 -0.09 -0.03 | 0.03 0.07 | -1.44 -1.46", "O4 | 0.42 0.08 -2.60 | 0.00 0.01 0.02 | 0.02 0.02 | -1.43 -1.43", "O5 | 0.48 2.68 0.23 | 0.03 0.04 -0.02 | 0.01 0.03 | -1.42 -1.43", "Hf5 | -1.09 -3.63 1.21 | 0.02 0.06 -0.02 | 0.02 0.10 | 2.76 2.71", "O6 | 2.87 -2.12 1.90 | -0.02 -0.01 0.00 | 0.00 0.00 | -1.36 -1.36", "O7 | -1.36 -2.11 -3.29 | -0.01 -0.02 0.01 | 0.00 0.01 | -1.36 -1.36", "O8 | -2.25 3.08 1.92 | 0.02 0.01 -0.02 | 0.00 0.01 | -1.36 -1.36", "Hf6 | 1.57 -4.06 -0.98 | 0.00 -0.01 -0.01 | 0.01 0.03 | 2.77 2.75"]}, "curves_in_HSE06": {"columns": "x | Q in u½Å | the cell's energy in eV above its own minimum, of v_O(-1) | of v_O(-2). Brackets mark a point that the curve leaves out, as one charge's electrons are changing their state there or before it, and a dash one that wasn't obtained.", "points": ["-2.50 | -5.56 | 2.554 | –", "-1.80 | -4.01 | 1.388 | –", "-1.17 | -2.60 | 0.596 | –", "-0.56 | -1.26 | 0.140 | (0.488)", "0.00 | 0.00 | 0.000 | (0.278)", "0.25 | 0.56 | 0.027 | (0.182)", "0.50 | 1.11 | 0.109 | 0.090", "0.75 | 1.67 | 0.242 | 0.024", "1.00 | 2.23 | 0.422 | 0.000", "1.61 | 3.59 | 1.068 | 0.169", "2.14 | 4.76 | (1.901) | 0.621", "2.68 | 5.95 | (3.080) | 1.415", "3.23 | 7.18 | – | 2.614"]}, "host_crystal": {"primitive_cell_Å": ["5.1136 0.0000 -0.0068", "0.0000 5.1816 0.0000", "-0.8647 0.0000 5.2237"], "supercell_matrix": [[-1, 2, -1], [1, 2, 1], [2, -1, -1]], "nearest_image_Å": 12.4, "means_over_directions_in_r²SCAN": {"optical_permittivity": 4.55, "static_permittivity": 17.6, "mean_longitudinal_optical_phonon_meV": 83}, "masses_of_one_band_and_valley_in_HSE06": {"electron": {"density_of_states": 1.6, "harmonic_mean": 1.3}, "hole": {"density_of_states": 3.1, "harmonic_mean": 2.7}}}, "notes_on_the_results": {"notes_with_values_in_HSE06_unless_they_name_another_method": ["In the search for starts v_O(-2) had another spin within 0.1 eV, so its spin is undecided.", "In r²SCAN the level lies outside the gap, so one of the two charges would give up its carrier to a band."]}, "run_times": ["HSE06 relaxation and search for lower electronic states in our DFT code, 3 runs (143 atoms): 40 to 43 s each on one H200.", "HSE06 in our DFT code: both charges' relaxations, the points of both curves, and the searches for lower electronic states (143 atoms): 257 s on one H200.", "HSE06 relaxation of the perfect supercell, and band edges in the primitive cell, in our DFT code (144 atoms): 19 s on one H200.", "HSE06 electron–phonon couplings with the band edges in our DFT code (143 atoms): 120 s on one H200.", "DD-r²SCAN in our DFT code: both charges' relaxations, the points of both curves, and the searches for lower electronic states (143 atoms): 324 s on one H200.", "DD-r²SCAN relaxation of the perfect supercell, and band edges in the primitive cell, in our DFT code (144 atoms): 17 s on one H200.", "HISS in our DFT code: both charges' relaxations, the points of both curves, and the searches for lower electronic states (143 atoms): 365 s on one H200.", "HISS relaxation of the perfect supercell, and band edges in the primitive cell, in our DFT code (144 atoms): 49 s on one H200.", "r²SCAN in our DFT code: both charges' relaxations, the points of both curves, and the searches for lower electronic states (143 atoms): 913 s on 32 vCPUs (AMD EPYC).", "r²SCAN relaxation of the perfect supercell, and band edges in the primitive cell, in our DFT code (144 atoms): 20 s on 32 vCPUs (AMD EPYC)."]}